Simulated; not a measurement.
{"formula": "Mg8In3Bi2", "space_group": "Cmmm", "property": "plasma frequency and Fermi velocity", "method": {"name": "r²SCAN", "program": "The DFT code and BoltzTraP2 26.3.1", "known_error": "In our tests on 28 metals, its plasma frequencies missed the measured ones by 13% in the median and were mostly too high, most of all in the magnets Fe and FeSn, at 1.7 and 2.6 times the measured."}, "notes": ["BoltzTraP2 interpolated the bands from 729 irreducible k-points. The sums over the Fermi surface are at 300 K, without spin–orbit coupling. The plasma frequency is Drude's, unscreened. All electrons are taken to have one mean free path λ, which isn't calculated. Correlations that make electrons heavier are left out."], "structure": {"cell": {"a": 9.674, "b": 15.15, "c": 4.679}, "sites": [["Mg", "4i", 0, 0.107, 0], ["Mg", "4i", 0, 0.3709, 0], ["Mg", "8q", 0.249, 0.3792, 0.5], ["In", "2c", 0.5, 0, 0.5], ["In", "4g", 0.253, 0, 0], ["Bi", "4j", 0, 0.2382, 0.5]], "relaxed_in": "r²SCAN", "starting_structure": "a calculated one from the Alexandria database"}, "values": {"plasma_frequency_eV": 3.54, "rms_fermi_velocity_1e5_m_per_s": 6.21, "resistivity_times_mean_free_path_1e-16_ohm_m2": 26.0, "lowest_plasma_frequency_eV": 3.29, "highest_plasma_frequency_eV": 3.96, "resistivity_times_mean_free_path_along_best_axis_1e-16_ohm_m2": 21.4, "resistivity_times_mean_free_path_along_worst_axis_1e-16_ohm_m2": 31.2}, "ground_state": {"method": "r²SCAN", "program": "dft", "energy_above_hull_meV_per_atom": 79, "magnetic_order": "none"}, "notes_on_the_results": {"notes": ["The plasma frequency is 3.96 eV along c, 3.34 along b and 3.29 along a, with a root mean square of 3.54. On their own k-mesh, these sums have 0.33 states per eV and atom at the Fermi level.", "The resistivity times λ is 21.4 × 10⁻¹⁶ Ω m² along c, 27.4 along b and 31.2 along a, with a harmonic mean of 26.0."]}, "run_times": {"this_property": ["r²SCAN single point with band energies, 7 runs (13 atoms, 144 k-points): from 8 s (bands at 112 k-points) to 39 s (bands at 320 k-points) on 16 vCPUs, summing to 2.8 min.", "BoltzTraP2, band interpolation and Boltzmann transport, 4 runs (13 atoms, 6 bands): from 4 s (48 irreducible k-points) to 6 s (729 irreducible k-points) on 4 vCPUs (AMD EPYC), summing to 20 s.", "Together these used 47 vCPU-minutes."]}}